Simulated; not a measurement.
{"material": "amorphous Si₅₇Sr₂₄Al₁₉ oxide", "nominal_atomic_percent": {"Al": 7.13, "O": 62.48, "Si": 21.39, "Sr": 9.01}, "how_its_cells_were_made": "The learned potential PET-MAD-S 1.6 cooled 6 melts of about 100 atoms (starting temperature 3900 to 4300 K) at 86 to 95 K/ps, with its pressure corrected to DFT's, to 45% of their starting temperature, and then to 300 K in a few ps. VASP, in r²SCAN+rVV10 without spin, then relaxed each glass's atoms and volume at 0 K. Springs kept the hot anions from pairing. So fast a quench leaves more disorder than a real glass has, and the composition may really crystallise or unmix.", "cell": "Number 1 of 6. One cell's values scatter about the glass's.", "atoms_in_the_cell": {"Al": 8, "O": 65, "Si": 22, "Sr": 9}, "structure": {"method": "A learned potential's quench, last relaxed in r²SCAN+rVV10 by our DFT code.", "cubic_cell_side_angstrom": 11.432, "positions_angstrom": {"Al": [[8.77, 9.41, 11.31], [8.61, 5.88, 10.68], [2.41, 7.35, 10.59], [10.1, 1.94, 9.16], [8.12, 10.83, 2.44], [10.07, 3.04, 5.02], [1.66, 1.49, 0.17], [8.73, 10.79, 6.18]], "O": [[4.61, 3.69, 7.56], [10.21, 6.63, 10.87], [10.27, 3.11, 10.49], [1.73, 3.13, 10.95], [7.16, 6.84, 10.45], [8.56, 4.69, 0.55], [3.37, 1.07, 11.38], [8.09, 9.29, 5.44], [10.6, 8.37, 5.04], [10.3, 3.08, 1.65], [2.89, 9.06, 10.17], [10.6, 7.48, 1.95], [4.24, 0.13, 2.32], [0.35, 2.03, 8.64], [3.04, 7.24, 6.96], [6.26, 6.16, 5.3], [8.4, 3.09, 4.33], [7.65, 10.82, 7.56], [9.65, 0.23, 9.28], [3.74, 7.1, 0.49], [5.56, 6.11, 2.05], [8.05, 10.9, 0.63], [1.94, 1.51, 6.66], [4.13, 3.55, 10.03], [8.72, 6.83, 6.19], [3.67, 4.46, 0.94], [0.77, 0.11, 11.15], [10.42, 4.73, 5.33], [5.04, 5.88, 9.15], [1.5, 5.46, 4.79], [1.07, 4.28, 2.39], [1.15, 7.69, 0.34], [8.27, 2.1, 0.25], [8.23, 9.51, 9.71], [7.1, 0.5, 9.86], [4.67, 11.02, 4.86], [6.19, 1.47, 3.71], [8.59, 0.99, 2.78], [9.46, 9.76, 2.73], [1.03, 9.03, 6.83], [5.39, 8.5, 9.62], [6.49, 10.36, 2.89], [0.41, 6.43, 6.93], [2.34, 5.55, 10.29], [0.83, 10.41, 4.43], [8.58, 7.4, 3.65], [11.34, 2.45, 3.94], [8.14, 0.68, 5.3], [5.94, 1.14, 0.7], [1.25, 7.55, 9.03], [8.94, 5.13, 9.14], [4.84, 10.35, 11.36], [10.5, 9.19, 11.41], [7.47, 4.69, 7.06], [6.65, 3.79, 9.35], [3.06, 3.53, 4.1], [8.22, 8.23, 1.11], [4.36, 10.74, 8.65], [10.42, 10.53, 6.48], [1.19, 1.63, 1.9], [3.08, 5.97, 2.92], [6.68, 7.25, 7.73], [0.94, 3.96, 6.96], [8.79, 2.65, 8.25], [10.63, 2.07, 6.34]], "Si": [[9.24, 8.19, 2.4], [0.61, 2.31, 7.06], [8.0, 4.01, 8.44], [9.36, 3.29, 0.37], [2.19, 4.71, 3.49], [1.56, 7.56, 7.42], [4.03, 5.92, 1.58], [0.26, 2.87, 2.44], [5.42, 0.01, 3.53], [7.81, 1.59, 4.06], [7.34, 0.86, 11.41], [11.02, 7.65, 0.36], [4.3, 9.73, 9.88], [5.13, 4.25, 8.95], [0.07, 9.66, 5.63], [7.25, 6.21, 6.55], [0.4, 5.16, 5.93], [4.53, 0.34, 0.72], [6.11, 7.09, 9.25], [8.18, 10.99, 9.05], [9.03, 8.02, 5.16], [2.93, 4.2, 10.96]], "Sr": [[7.35, 5.15, 3.27], [2.39, 1.1, 4.37], [5.54, 9.61, 6.69], [5.78, 8.31, 1.06], [0.14, 5.04, 9.28], [3.97, 5.29, 5.87], [0.35, 10.52, 1.93], [3.51, 1.6, 8.51], [0.42, 10.11, 9.32]]}}, "density": {"method": "The volume that VASP's r²SCAN+rVV10 gave after the learned potential's quench.", "known_error": "It was 4% from the measured density (root mean square) in 45 oxide glasses and dense films.", "g_per_cm3": 2.96}, "thermal_conductivity": {"method": "Calculated by the harmonic theory of Allen and Feldman, in r²SCAN+rVV10 without spin, by our plane-wave PAW DFT code. That relaxed the cell's atoms again at its volume, to 0.003 eV/Å, and found its force constants by perturbation theory, at 500 eV and Γ. They were interpolated to 4×4×4 wavevectors, with the long-ranged forces of the Born charges. A mode's diffusivity sums its couplings to the others by the heat flux, and we gave that sum's delta function a Gaussian's standard deviation of 1.3 meV, which is four spacings of the lower half of the modes. The modes have Bose–Einstein statistics, and the structure is frozen at every temperature. Anharmonicity, the long free paths of sound waves, any electrons' heat and a film's interfaces are left out.", "known_error": "It usually reads low, and it failed its check on films. For about 55 bulk oxide glasses at room temperature, it gave a median 0.8 of the measured value, and 0.65 to 1.1 for eight in ten. About a quarter of those were measured as diffusivities, which we multiplied by our own heat capacities. For 19 oxide and nitride films the median was 0.8 too, but that range was 0.5 to 1.6, and it predicted the changes between one laboratory's films no better than assuming none. In–Zn and In–Ga–Zn oxides read 0.45 to 0.75, and no oxide of Hf or Zr could be checked. Other temperatures are nearly unchecked, and the cold values can be much lower still, as Si₃N₄'s was at 100 K.", "cautions": ["Some of these results are doubtful; see the notes after them."], "at_300_k_w_per_m_k": 0.722, "along_x_y_and_z_at_300_k_w_per_m_k": [0.682, 0.687, 0.796], "by_temperature_w_per_m_k": {"100 K": 0.393, "150 K": 0.521, "200 K": 0.61, "250 K": 0.674, "300 K": 0.722, "400 K": 0.788, "500 K": 0.829, "600 K": 0.856}, "notes_on_the_results": {"cautions": ["In this cell, some interpolated modes away from Γ are imaginary, and are left out."]}}, "dielectric_response": {"method": "Perturbation theory in r²SCAN+rVV10 by our DFT code, on a shifted 2×2×2 mesh, with the ions' part from the harmonic modes at Γ. One soft mode can dominate that part in a cell.", "known_error": "These weren't themselves checked against measurements. In 356 oxide cells both constants were a median 2% above those of a method in VASP, whose static constant erred by about 25% against measured oxides. That one was 1.6 to 1.8 times too high for five of nine films with much La or Zr, and only 0.4 to 0.6 of the four highest measured constants, those of Nb₂O₅, SrTa₂O₆, LaLuO₃ and a bismuth borate.", "electronic_dielectric_constant": 2.45, "static_dielectric_constant": 7.94, "mean_born_charges_e": {"Al": 2.64, "O": -1.7, "Si": 3.06, "Sr": 2.43}}, "run_times": ["r²SCAN+rVV10 relaxation, perturbation theory with a field and Allen–Feldman sums in our DFT code (104 atoms): 599 s on 16 vCPUs (AMD EPYC)."]}